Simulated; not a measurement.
{"material": "amorphous Si₀.₈Zr₀.₂O₂ on monolayer MoS₂", "family": "amorphous insulators on monolayer channels", "design": {"channel": "MoS2", "host": "Si", "guest": "Zr", "share": 0.2, "nitrogen": 0}, "what": "one periodic stack of amorphous Si₀.₈Zr₀.₂O₂ and monolayer MoS₂, with two interfaces", "formula": "Mo12Zr8H8O84S24Si32", "method": "A stack is periodic, with one perfect trigonal prismatic sheet of 12 formula units between the two faces of a film of the insulator. The film was melted and quenched alone by the learned potential PET-MAD, with every mass set to 25 u, and four hydrogens on each face, which extra anions balance (two H₂O in an oxide). Restraints kept it within 21 Å, the anions apart, and each hydrogen on an anion near its face. That potential, with D3's dispersion, laid the sheet on the film and set the stack's height. Then r²SCAN+rVV10 relaxed its atoms for up to about eight steps at Γ, and r²SCAN at one other k-point lined up the sheet and the film's middle by the potentials at their atoms. The insulator's edges are medians over 6 cells of the glass alone, which PET-MAD quenched and r²SCAN relaxed. They are from PBE0 with 1/ε∞ of exact exchange, in one snapshot of PET-MAD's zero-point and 300 K vibrations. The sheet is cut from the 2H crystal, as r²SCAN+rVV10 relaxes that. Its edges are the free sheet's in HSE06, each moved as spin–orbit coupling moves r²SCAN's. The code is our DFT code, but for the crystal, the spin–orbit shifts and the glass's ε∞, which are VASP's.", "check_against_measurements": {"summary": "This method failed its check, against 20 barriers for holes by photoemission on MoS₂ and WS₂ of one or more layers. A change of insulator was 1.31 eV off (root mean square), where 0.5 was allowed and predicting no change gives 1.28. The values were 1.0 eV off, and the worst, one each of TiO₂ and ZnO, 2.5 eV. Three changes of channel on silica were 0.95 eV off, against 0.57. Six conduction edges by internal photoemission were from 0.4 eV too low to 1.4 eV too high. These figures are from before hydrogen was tethered to the anions in the melt. The channel's gap, which the barrier for electrons subtracts, is unchecked, as are the density, the permittivity and the bonds.", "properties": {}}, "caveats": ["The barriers rest on the dipoles of the film's faces, which the potential and the assumed amount of hydrogen set, and the standard errors leave that out. The potential feels no long-range field, and nothing keeps a film unpolarised. So a stack's barriers are for the film's middle, between faces whose own can differ by 2 eV. An insulator that is grown on a sheet may meet it quite differently, and its screening of the sheet's gap isn't included.", "A stack has a gap if r²SCAN gives it over 0.3 eV at its one k-point. The others are averaged in, and the mean is unsound if they are the majority.", "By our own rule, a cell is partly crystallised if its cations' strongest Bragg peak is over half a perfect crystal's. Glassy ones have 0.15 to 0.4 of it, and some lie between.", "The hybrid's gaps of these glasses can miss those of real films by about 2 eV either way. Silica's is 9.9 eV against a measured 8.9 (Afanas'ev and Stesmans, 2000).", "The quick quench leaves defects in some films, such as molecules of water, or silicon with under four anions."], "against_photoemission": "This very pair wasn't compared. In the check's SiO₂ on monolayer MoS₂, the insulator's conduction edge over the channel's valence edge is 1.41 eV above one group's measured value. In the check's SiO₂ on multilayer MoS₂, the insulator's conduction edge over the channel's valence edge is 0.97 eV above one group's measured value. This design may miss by another amount.", "this_stack": {"electron_barrier_ev": 2.974, "hole_barrier_ev": 3.919, "r2scan_gap_at_one_k_point_ev": 2.131}, "mean_of_all_stacks": {"electron_barrier_ev": 2.997, "hole_barrier_ev": 3.896, "percent_with_a_gap": 100.0}, "partly_crystallised": false, "strongest_bragg_peak_of_the_cations": 0.212, "closest_pair_across_without_hydrogen": {"atoms": "S–O", "angstrom": 3.05}, "hydrogens_on_no_anion": 0, "oxygens_with_two_or_more_hydrogens": 1, "silicons_with_under_four_anions": 0, "quench_ps": 13.8, "structure_from_learned_potential": {"lattice_angstrom": [[11.0, 0.0, 0.0], [-5.5, 9.526, 0.0], [0.0, 0.0, 28.089]], "sites_fractional": [["Mo", 0.1814, 0.666, 0.0551], ["S", 0.8498, 0.3326, 0.0002], ["S", 0.8485, 0.3337, 0.1108], ["Mo", 0.349, 0.0004, 0.055], ["S", 0.0161, 0.6663, 0.9994], ["S", 0.0156, 0.6672, 0.1102], ["Mo", 0.1831, 0.1664, 0.0553], ["S", 0.849, 0.8333, 0.9997], ["S", 0.85, 0.8326, 0.1099], ["Mo", 0.3499, 0.5005, 0.0554], ["S", 0.0172, 0.1687, 0.0008], ["S", 0.0164, 0.1661, 0.1108], ["Mo", 0.5165, 0.8332, 0.0555], ["S", 0.1824, 0.4996, 0.0002], ["S", 0.1833, 0.5012, 0.1109], ["Mo", 0.5165, 0.3341, 0.055], ["S", 0.1827, 0.0006, 0.9994], ["S", 0.1824, 0.9985, 0.11], ["Mo", 0.6827, 0.6664, 0.0549], ["S", 0.3496, 0.3339, 0.9999], ["S", 0.3501, 0.3336, 0.1106], ["Mo", 0.8497, 0.0, 0.0553], ["S", 0.5163, 0.6672, 0.0001], ["S", 0.517, 0.6672, 0.1108], ["Mo", 0.682, 0.1664, 0.0553], ["S", 0.3496, 0.8333, 0.0006], ["S", 0.348, 0.8329, 0.1103], ["Mo", 0.8492, 0.5004, 0.0549], ["S", 0.5163, 0.1675, 0.9997], ["S", 0.5156, 0.1677, 0.1104], ["Mo", 0.0162, 0.8329, 0.0545], ["S", 0.6825, 0.5003, 0.9996], ["S", 0.6826, 0.5006, 0.1103], ["Mo", 0.0166, 0.3336, 0.0559], ["S", 0.6828, 0.0, 0.0001], ["S", 0.6827, 0.0006, 0.1108], ["Si", 0.9422, 0.0798, 0.8503], ["O", 0.3032, 0.1382, 0.781], ["O", 0.7888, 0.9748, 0.8294], ["O", 0.7103, 0.5277, 0.7381], ["O", 0.9456, 0.0501, 0.9066], ["Si", 0.8725, 0.0864, 0.2431], ["O", 0.2309, 0.9762, 0.8576], ["O", 0.8229, 0.5443, 0.4532], ["O", 0.4603, 0.3326, 0.4974], ["O", 0.0559, 0.0543, 0.821], ["Zr", 0.3457, 0.8634, 0.4582], ["Si", 0.8921, 0.3316, 0.3892], ["O", 0.9729, 0.4649, 0.8109], ["Si", 0.0963, 0.1558, 0.5777], ["O", 0.3844, 0.5664, 0.893], ["Si", 0.6895, 0.5856, 0.7889], ["O", 0.1619, 0.6718, 0.4457], ["O", 0.5577, 0.1938, 0.2727], ["Si", 0.7494, 0.4122, 0.4185], ["Si", 0.5817, 0.7822, 0.3964], ["O", 0.5057, 0.2743, 0.7182], ["O", 0.8514, 0.4631, 0.8927], ["Zr", 0.434, 0.4567, 0.4341], ["O", 0.6655, 0.6767, 0.5997], ["O", 0.0032, 0.2358, 0.2242], ["Si", 0.5778, 0.0641, 0.2542], ["O", 0.4176, 0.1335, 0.3526], ["O", 0.896, 0.0483, 0.4751], ["O", 0.8397, 0.9628, 0.2058], ["O", 0.3161, 0.215, 0.4261], ["O", 0.4493, 0.4241, 0.5858], ["Si", 0.1345, 0.0199, 0.6658], ["O", 0.8129, 0.5912, 0.8219], ["O", 0.2749, 0.0455, 0.6935], ["O", 0.2863, 0.0035, 0.2735], ["O", 0.0002, 0.0801, 0.3872], ["O", 0.4083, 0.6171, 0.6289], ["O", 0.1816, 0.1919, 0.5287], ["Si", 0.7138, 0.7214, 0.5442], ["Zr", 0.3361, 0.7346, 0.6543], ["O", 0.3623, 0.2725, 0.2864], ["O", 0.6779, 0.4194, 0.5609], ["Si", 0.2213, 0.825, 0.851], ["O", 0.7058, 0.4054, 0.655], ["O", 0.5982, 0.5836, 0.5145], ["Si", 0.4166, 0.8709, 0.7675], ["Si", 0.3402, 0.8966, 0.2544], ["Si", 0.5131, 0.5574, 0.6225], ["O", 0.5827, 0.6485, 0.4198], ["O", 0.8874, 0.2237, 0.3501], ["Si", 0.3085, 0.3675, 0.3152], ["Si", 0.5464, 0.432, 0.5411], ["Zr", 0.2888, 0.1214, 0.4952], ["O", 0.2856, 0.2431, 0.8627], ["O", 0.3862, 0.7785, 0.7202], ["O", 0.581, 0.352, 0.4098], ["O", 0.538, 0.7507, 0.3409], ["O", 0.5335, 0.5019, 0.6733], ["Si", 0.3867, 0.1222, 0.7362], ["O", 0.0531, 0.2738, 0.5918], ["Si", 0.4409, 0.191, 0.4061], ["Zr", 0.3552, 0.4387, 0.8413], ["O", 0.4398, 0.0777, 0.4431], ["Si", 0.834, 0.0141, 0.5289], ["O", 0.8015, 0.1319, 0.5502], ["Si", 0.6906, 0.8785, 0.7864], ["Si", 0.7875, 0.4509, 0.6045], ["O", 0.9772, 0.2415, 0.8454], ["O", 0.4725, 0.8199, 0.4228], ["O", 0.2369, 0.6119, 0.3642], ["O", 0.5347, 0.855, 0.7973], ["Si", 0.9859, 0.1543, 0.3399], ["O", 0.2031, 0.4368, 0.8033], ["O", 0.7361, 0.9182, 0.401], ["O", 0.8441, 0.4431, 0.369], ["Si", 0.3273, 0.912, 0.5666], ["O", 0.1182, 0.0544, 0.2091], ["O", 0.3309, 0.499, 0.2826], ["Zr", 0.973, 0.7388, 0.474], ["Si", 0.1867, 0.553, 0.4183], ["O", 0.3803, 0.8476, 0.5245], ["O", 0.0514, 0.8567, 0.6497], ["O", 0.3891, 0.422, 0.3648], ["O", 0.0363, 0.0552, 0.6988], ["O", 0.0616, 0.7022, 0.8582], ["Si", 0.8869, 0.2311, 0.5959], ["Si", 0.4068, 0.1567, 0.2965], ["O", 0.4561, 0.9843, 0.2116], ["O", 0.2745, 0.81, 0.7989], ["O", 0.3637, 0.0671, 0.5509], ["O", 0.1772, 0.9104, 0.475], ["O", 0.9076, 0.05, 0.2957], ["O", 0.1402, 0.2705, 0.3226], ["O", 0.903, 0.6153, 0.6055], ["O", 0.4601, 0.0312, 0.7522], ["Si", 0.033, 0.3583, 0.8021], ["Zr", 0.3572, 0.6772, 0.3088], ["Si", 0.2197, 0.1015, 0.8312], ["O", 0.9737, 0.2774, 0.7521], ["Si", 0.9246, 0.5533, 0.8448], ["Si", 0.8864, 0.9699, 0.4249], ["O", 0.7324, 0.1025, 0.2449], ["O", 0.7045, 0.7395, 0.7836], ["O", 0.6995, 0.8566, 0.5302], ["O", 0.8672, 0.7475, 0.5287], ["Si", 0.059, 0.7352, 0.6196], ["O", 0.8696, 0.3672, 0.5943], ["O", 0.9473, 0.0131, 0.5663], ["O", 0.2474, 0.7332, 0.2586], ["O", 0.8337, 0.1531, 0.6467], ["O", 0.4779, 0.9294, 0.2913], ["O", 0.3983, 0.9038, 0.616], ["O", 0.7705, 0.276, 0.4313], ["O", 0.0429, 0.405, 0.4143], ["O", 0.2929, 0.5135, 0.4455], ["O", 0.5339, 0.4871, 0.8099], ["O", 0.7403, 0.9613, 0.7364], ["O", 0.9196, 0.8438, 0.4325], ["Zr", 0.9007, 0.1195, 0.7072], ["O", 0.1543, 0.8071, 0.5717], ["O", 0.1343, 0.6646, 0.6493], ["Si", 0.6137, 0.4257, 0.6959], ["O", 0.1759, 0.1231, 0.6198], ["O", 0.3255, 0.8098, 0.8888], ["H", 0.9238, 0.9556, 0.2016], ["H", 0.1708, 0.0407, 0.2339], ["H", 0.0512, 0.3114, 0.2463], ["H", 0.136, 0.1497, 0.2126], ["H", 0.3704, 0.6463, 0.8955], ["H", 0.88, 0.3978, 0.9028], ["H", 0.3452, 0.8593, 0.9186], ["H", 0.9021, 0.9548, 0.9175]]}, "structure_after_r2scan": {"lattice_angstrom": [[11.0, 0.0, 0.0], [-5.5, 9.526, 0.0], [0.0, 0.0, 28.089]], "sites_fractional": [["Mo", 0.2518, 0.6901, 0.0547], ["S", 0.9196, 0.3571, 0.9993], ["S", 0.919, 0.3576, 0.1103], ["Mo", 0.4196, 0.0243, 0.0548], ["S", 0.0856, 0.6904, 0.9989], ["S", 0.0856, 0.691, 0.1103], ["Mo", 0.2533, 0.1907, 0.0546], ["S", 0.9193, 0.8577, 0.9989], ["S", 0.9188, 0.8569, 0.1096], ["Mo", 0.4192, 0.5243, 0.0546], ["S", 0.0875, 0.1921, 0.9994], ["S", 0.087, 0.1905, 0.1102], ["Mo", 0.5864, 0.8572, 0.0547], ["S", 0.2519, 0.5236, 0.9993], ["S", 0.2528, 0.5243, 0.1105], ["Mo", 0.5862, 0.3576, 0.0547], ["S", 0.2533, 0.0242, 0.9988], ["S", 0.2531, 0.0237, 0.1102], ["Mo", 0.752, 0.6903, 0.0544], ["S", 0.4196, 0.3578, 0.999], ["S", 0.4194, 0.3575, 0.1103], ["Mo", 0.9196, 0.0249, 0.0545], ["S", 0.5855, 0.6905, 0.9988], ["S", 0.5861, 0.6906, 0.1103], ["Mo", 0.7523, 0.1907, 0.0547], ["S", 0.4193, 0.8573, 0.9995], ["S", 0.4192, 0.8566, 0.11], ["Mo", 0.919, 0.5243, 0.0546], ["S", 0.5859, 0.1909, 0.9991], ["S", 0.5859, 0.1908, 0.1105], ["Mo", 0.0864, 0.8576, 0.0544], ["S", 0.7521, 0.5238, 0.9989], ["S", 0.7526, 0.5245, 0.1102], ["Mo", 0.0863, 0.3574, 0.055], ["S", 0.7523, 0.0243, 0.9992], ["S", 0.7527, 0.0246, 0.1102], ["Si", 0.9286, 0.0855, 0.8501], ["O", 0.2873, 0.138, 0.7816], ["O", 0.7752, 0.9817, 0.8286], ["O", 0.6959, 0.532, 0.7371], ["O", 0.9337, 0.0603, 0.9065], ["Si", 0.8384, 0.0528, 0.2436], ["O", 0.2119, 0.9765, 0.8585], ["O", 0.8049, 0.5401, 0.4539], ["O", 0.4436, 0.3272, 0.4979], ["O", 0.0404, 0.0575, 0.8207], ["Zr", 0.3279, 0.8574, 0.4581], ["Si", 0.874, 0.3269, 0.3892], ["O", 0.9603, 0.469, 0.8086], ["Si", 0.0798, 0.1522, 0.5781], ["O", 0.3769, 0.5753, 0.8898], ["Si", 0.6726, 0.5845, 0.7887], ["O", 0.1444, 0.6666, 0.4453], ["O", 0.5383, 0.1857, 0.2731], ["Si", 0.7323, 0.4084, 0.4189], ["Si", 0.5628, 0.7748, 0.3961], ["O", 0.4923, 0.2736, 0.7195], ["O", 0.8389, 0.4575, 0.8916], ["Zr", 0.4132, 0.4499, 0.4338], ["O", 0.6474, 0.6722, 0.6003], ["O", 0.9694, 0.1821, 0.2156], ["Si", 0.5565, 0.0546, 0.2549], ["O", 0.4009, 0.1272, 0.3533], ["O", 0.8783, 0.0429, 0.4755], ["O", 0.7818, 0.909, 0.2142], ["O", 0.299, 0.2086, 0.4266], ["O", 0.4313, 0.4208, 0.5855], ["Si", 0.1193, 0.018, 0.6664], ["O", 0.7902, 0.582, 0.8224], ["O", 0.26, 0.0456, 0.6941], ["O", 0.2654, 0.9944, 0.2757], ["O", 0.9814, 0.0772, 0.3877], ["O", 0.3902, 0.6135, 0.629], ["O", 0.1654, 0.1885, 0.529], ["Si", 0.6967, 0.7174, 0.5448], ["Zr", 0.318, 0.7301, 0.656], ["O", 0.343, 0.2647, 0.2874], ["O", 0.6609, 0.4155, 0.5615], ["Si", 0.2016, 0.8247, 0.8525], ["O", 0.6894, 0.403, 0.6555], ["O", 0.5824, 0.5798, 0.5149], ["Si", 0.4, 0.8702, 0.7692], ["Si", 0.3192, 0.8886, 0.2559], ["Si", 0.4944, 0.5529, 0.6226], ["O", 0.5633, 0.6407, 0.4197], ["O", 0.8667, 0.2178, 0.3501], ["Si", 0.2864, 0.3588, 0.3148], ["Si", 0.5297, 0.428, 0.5413], ["Zr", 0.2719, 0.1163, 0.496], ["O", 0.2695, 0.2453, 0.863], ["O", 0.3671, 0.776, 0.722], ["O", 0.5635, 0.3469, 0.41], ["O", 0.5204, 0.7438, 0.3406], ["O", 0.5132, 0.4956, 0.6733], ["Si", 0.3712, 0.1216, 0.7372], ["O", 0.036, 0.2698, 0.5919], ["Si", 0.4244, 0.1853, 0.4065], ["Zr", 0.3392, 0.4401, 0.8402], ["O", 0.4233, 0.0727, 0.4439], ["Si", 0.8171, 0.0097, 0.5294], ["O", 0.7851, 0.1282, 0.5504], ["Si", 0.6751, 0.8785, 0.7874], ["Si", 0.7707, 0.4476, 0.6051], ["O", 0.9637, 0.247, 0.8445], ["O", 0.4535, 0.812, 0.4229], ["O", 0.2209, 0.6059, 0.3642], ["O", 0.5191, 0.8544, 0.7983], ["Si", 0.9644, 0.1475, 0.3396], ["O", 0.1888, 0.4388, 0.801], ["O", 0.7171, 0.9115, 0.4015], ["O", 0.8274, 0.4401, 0.3696], ["Si", 0.3091, 0.9054, 0.5669], ["O", 0.064, 0.9842, 0.2093], ["O", 0.3128, 0.4911, 0.2821], ["Zr", 0.9555, 0.735, 0.4744], ["Si", 0.169, 0.5473, 0.4182], ["O", 0.3601, 0.8397, 0.5245], ["O", 0.0366, 0.8549, 0.65], ["O", 0.3636, 0.4134, 0.3652], ["O", 0.0194, 0.0527, 0.6988], ["O", 0.0407, 0.703, 0.8572], ["Si", 0.8699, 0.2275, 0.5961], ["Si", 0.3876, 0.1489, 0.297], ["O", 0.4342, 0.975, 0.213], ["O", 0.2598, 0.8108, 0.8012], ["O", 0.3465, 0.0611, 0.5512], ["O", 0.1599, 0.9056, 0.4756], ["O", 0.8834, 0.0368, 0.2973], ["O", 0.1175, 0.2619, 0.3209], ["O", 0.8857, 0.6125, 0.606], ["O", 0.4438, 0.0299, 0.7531], ["Si", 0.0185, 0.3609, 0.8006], ["Zr", 0.3397, 0.6688, 0.3081], ["Si", 0.2036, 0.103, 0.8318], ["O", 0.9573, 0.276, 0.751], ["Si", 0.9079, 0.5509, 0.8442], ["Si", 0.8682, 0.9652, 0.425], ["O", 0.7117, 0.0898, 0.2458], ["O", 0.6905, 0.7402, 0.7862], ["O", 0.6821, 0.8526, 0.531], ["O", 0.8509, 0.7453, 0.5294], ["Si", 0.042, 0.7319, 0.6201], ["O", 0.8532, 0.3642, 0.5946], ["O", 0.9308, 0.0094, 0.5668], ["O", 0.2269, 0.7244, 0.2599], ["O", 0.8156, 0.1482, 0.6466], ["O", 0.4577, 0.9222, 0.2929], ["O", 0.379, 0.8977, 0.6166], ["O", 0.7538, 0.2727, 0.4317], ["O", 0.0254, 0.3991, 0.4138], ["O", 0.2748, 0.5092, 0.4465], ["O", 0.5142, 0.4836, 0.8071], ["O", 0.7215, 0.9556, 0.7361], ["O", 0.9023, 0.8396, 0.4326], ["Zr", 0.8826, 0.1152, 0.7075], ["O", 0.1361, 0.8019, 0.5719], ["O", 0.1164, 0.6604, 0.6499], ["Si", 0.5976, 0.4244, 0.6965], ["O", 0.1604, 0.1206, 0.6201], ["O", 0.3002, 0.8048, 0.8914], ["H", 0.8558, 0.8871, 0.2082], ["H", 0.1205, 0.9904, 0.2367], ["H", 0.0174, 0.2742, 0.2296], ["H", 0.0835, 0.0793, 0.204], ["H", 0.3606, 0.6535, 0.8942], ["H", 0.8772, 0.4019, 0.9037], ["H", 0.3186, 0.85, 0.9221], ["H", 0.9139, 0.9697, 0.9179]]}, "definitions": "The barrier for holes is the channel's valence edge less the insulator's, and that for electrons is the insulator's conduction edge less the channel's. By our own rule, the glass's valence edge passes over one filled level for every 20 anions, which in oxides usually puts it 0.2 to 0.7 eV under the highest, and with nitrogen can put it further. Its conduction edge passes over up to as many empty levels that are spread over fewer than ten atoms.", "run_times": ["r²SCAN and HSE06 on the channel in our DFT code, 2 runs (3 to 12 atoms): 8 to 30 s each on 16 vCPUs (AMD EPYC, Intel Xeon).", "melt, quench and vibrations of the glass with PET-MAD, 6 runs (105 atoms): 2,096 to 2,919 s each on 4 vCPUs (AMD EPYC).", "r²SCAN relaxation of the glass in our DFT code, 6 runs (105 atoms): 147 to 298 s each on 16 vCPUs (AMD EPYC, Intel Xeon).", "levels of the glass in our DFT code, once with HSE06 and twice with dielectric-dependent PBE0, 6 runs (105 atoms): 172 to 448 s each on 16 vCPUs (AMD EPYC, Intel Xeon).", "melt and quench of the film with PET-MAD, 16 runs (132 atoms): 1,744 to 2,681 s each on 4 vCPUs (AMD EPYC).", "relaxation of the sheet on the film with PET-MAD and D3, 16 runs (168 atoms): 246 to 754 s each on 4 vCPUs (AMD EPYC, Intel Xeon).", "r²SCAN+rVV10 relaxation of the stack in our DFT code, 16 runs (168 atoms): 66 to 124 s each on 16 vCPUs (AMD EPYC, Intel Xeon)."]}